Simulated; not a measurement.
{"formula": "SrPb2NpO8", "space_group": "Cmmm", "property": "effective masses", "method": {"name": "r²SCAN without spin–orbit coupling or phonons, as the bare bands' conductivity masses, averaged over each edge's carriers at 300 K", "program": "The DFT code and BoltzTraP2 26.3.1"}, "notes": ["A carrier's mass is the harmonic mean over directions.", "The distance to the next band is the least at one k-point, among the states within 0.1 eV of the edge.", "The masses are averaged over magnetic domains.", "The moments are held in their order, which a real crystal may have lost at 300 K. Another order, even of nearly the same energy, can halve or double a heavy mass.", "Values are capped at 50 mₑ. A heavier mass is only rough, and the interpolation's noise can make it far too light.", "In reality an actinide's 5f bands are much changed by spin–orbit coupling and by correlation, which are left out, so the figures for any edge that is made of them are only a rough guide.", "The remaining notes are on the crystal's structure and ground state.", "A partly filled 5f shell has several states in r²SCAN, and a calculation can end in one that is up to 0.1 eV per atom above the lowest, with another gap and another ranking of the magnetic orders.", "The ground state's moments on neptunium are the spins alone, without the orbital moments that spin–orbit coupling brings. The real moments on neptunium, and their order, may be quite different, or they may vanish.", "r²SCAN puts the filled 5f levels of neptunium too high and the empty ones too low, so the real gap may be much wider than r²SCAN's, as it was by 1.5 to 2 eV in our tests of three dioxides.", "r²SCAN can choose the wrong magnetic order, or give one to a crystal that really has none."], "caution": "Some of these results are doubtful; see the notes after them.", "structure": {"cell": {"a": 7.233, "b": 7.429, "c": 6.831}, "sites": [["Sr", "2a", 0, 0, 0], ["Pb", "4l", 0, 0.5, 0.2517], ["Np", "2d", 0, 0, 0.5], ["O", "4i", 0, 0.3222, 0], ["O", "4j", 0, 0.3081, 0.5], ["O", "8o", 0.1911, 0, 0.2926]], "relaxed_in": "r²SCAN", "starting_structure": "a calculated one from the Alexandria database"}, "values": {"electron_mass_mₑ": 0.79, "electron_masses_by_direction_mₑ": {"along c": 0.43, "along b": 1.1, "along a": 1.8}, "electron_density_of_states_mass_mₑ": 1.4, "effective_density_of_conduction_states_at_300_K_per_cm3": 4.1e+19, "distance_to_the_next_conduction_band_of_its_spin_eV": 0.22, "hole_mass_mₑ": "over 50", "hole_masses_by_direction_mₑ": {"along b": "over 50", "along a": "over 50", "along c": "over 50"}, "hole_density_of_states_mass_mₑ": 30, "effective_density_of_valence_states_at_300_K_per_cm3": 4.2e+21, "distance_to_the_next_valence_band_of_its_spin_eV": 0.36}, "ground_state": {"method": "r²SCAN", "program": "dft", "energy_above_hull_meV_per_atom": 110, "magnetic_order": "antiferromagnetic", "kind_of_order_is_decided_in_this_method": false}, "notes_on_the_results": {"notes": ["Holes: 640 mₑ along b, 670 along a and 7700 along c, with a harmonic mean of 940. Their density-of-states mass, with all bands and valleys, is 30.2 mₑ. At the edge's own wavevector, the next band of its spin lies 0.74 eV lower. Among the states within 0.1 eV of the edge, that vertical distance falls to about 0.36 eV.", "The gap of these bands, 0.91 eV, is well under HSE06's, 2.14, so their edges may be other states than the real ones, or have other shapes.", "The magnetic cell is twice as large as the crystal's primitive cell. That folds the bands, so the next band can be the same one, brought from another wavevector.", "The remaining notes are on the crystal's structure and ground state.", "The magnetic order is undecided, since the lowest states are too close to rank with confidence.", "The gap depends on the order: in r²SCAN and on the same k-points, another state, with a net moment of 1.0 μB per formula unit, has a gap that is 0.07 eV narrower."], "on_the_method": {"known_error": "We have no test on magnets or on bands as narrow as its holes', whose masses depend strongly on the functional, and whose real carriers often hop as small polarons."}}, "run_times": {"this_property": ["r²SCAN single point with band energies, 7 runs (24 atoms, 108 k-points, spin-polarised): from 22 s (bands at 48 k-points) to 7.3 min (bands at 320 k-points) on 16 vCPUs, summing to 15 min.", "BoltzTraP2, band interpolation and Boltzmann transport (24 atoms, 10 bands, 728 irreducible k-points): 25 s on 4 vCPUs (AMD EPYC).", "Together these used 4.1 vCPU-hours."]}}